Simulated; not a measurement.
{"formula": "Rb3Ca2UO6", "space_group": "C2/m", "property": "effective masses", "method": {"name": "r²SCAN+U without spin–orbit coupling or phonons, as the bare bands' conductivity masses, averaged over each edge's carriers at 300 K", "program": "The DFT code and BoltzTraP2 26.3.1"}, "notes": ["A carrier's mass is the harmonic mean over directions.", "The distance to the next band is the least at one k-point, among the states within 0.1 eV of the edge.", "A density-of-states mass is that of one band with both spins which would hold as many carriers.", "The moments are held in their order, which a real crystal may have lost at 300 K. Another order, even of nearly the same energy, can halve or double a heavy mass.", "Values are capped at 50 mₑ. A heavier mass is only rough, and the interpolation's noise can make it far too light.", "These masses can depend strongly on the U, and with the same U two codes differed by a quarter in one of our tests. Real carriers in such a crystal may hop as small polarons, which are left out.", "In reality an actinide's 5f bands are much changed by spin–orbit coupling and by correlation, which are left out, so the figures for any edge that is made of them are only a rough guide.", "Coordinates of k are in the reciprocal axes of the conventional cell.", "The remaining notes are on the crystal's structure and ground state.", "The ground state's moments on uranium are the spins alone, without the orbital moments that spin–orbit coupling brings. The real moments on uranium, and their order, may be quite different, or they may vanish.", "In our tests on UO₂, CeO₂ and CeF₃, the gap in r²SCAN+U was about 1 to 3 eV too narrow (against the measured gaps in Chen and Kaltsoyannis, J. Phys. Chem. C 126, 11426, 2022; Lukens et al., Chemical Science, 2023; and Itoh et al., Journal of Luminescence, 2009).", "With spin–orbit coupling a gap in r²SCAN+U is usually too narrow, so it needn't be nearer the real one than the gap without.", "r²SCAN+U can choose the wrong magnetic order, or give one to a crystal that really has none."], "caution": "Some of these results are doubtful; see the notes after them.", "values": {"electron_mass_mₑ": 4.9, "electron_masses_by_direction_mₑ": {"at 16° from [10−1]": 3.9, "at 9° from [101]": 5.1, "along b": 6.3}, "electron_density_of_states_mass_mₑ": 4.4, "effective_density_of_conduction_states_at_300_K_per_cm3": 2.3e+20, "conduction_bottom_at": "zone-boundary point k = (0, 0, 0.5)", "distance_to_the_next_conduction_band_of_its_spin_eV": 0.01, "distance_to_the_conduction_bottom_of_the_other_spin_eV": 0.14, "hole_mass_mₑ": "over 50", "hole_masses_by_direction_mₑ": {"along [101]": "over 50", "at 7° from [10−1]": "over 50", "along b": "over 50"}, "hole_density_of_states_mass_mₑ": 26, "effective_density_of_valence_states_at_300_K_per_cm3": 3.3e+21, "valence_top_at": "zone-boundary point k = (0, 1, 0)", "distance_to_the_next_valence_band_of_its_spin_eV": 1.47, "distance_to_the_valence_top_of_the_other_spin_eV": 1.38}, "structure": {"cell": {"a": 6.075, "b": 10.518, "c": 6.783, "beta": 107.27}, "sites": [["Rb", "2a", 0, 0, 0], ["Rb", "4g", 0, 0.3275, 0], ["Ca", "4h", 0, 0.1665, 0.5], ["U", "2d", 0, 0.5, 0.5], ["O", "4i", 0.2555, 0, 0.6804], ["O", "8j", 0.212, 0.3475, 0.678]], "relaxed_in": "r²SCAN+U (U = 1 eV on uranium)", "starting_structure": "a calculated one from the Alexandria database"}, "ground_state": {"method": "r²SCAN+U", "program": "dft", "energy_above_hull_meV_per_atom": 0, "magnetic_order": "ferromagnetic", "kind_of_order_is_decided_in_this_method": false}, "notes_on_the_results": {"notes": ["Holes, whose edge lies at the zone-boundary point k = (0, 1, 0): 140 mₑ along [101], 2900 at 7° from [10−1] and 3500 along b, with a harmonic mean of 390. Their density-of-states mass, that of one band with both spins which would hold as many carriers as all their valleys do, is 26.1 mₑ. At the edge's own wavevector, the next band of its spin lies 1.47 eV lower. Among the states within 0.1 eV of the edge, that vertical distance is no smaller. The other spin's edge lies about 1.38 eV lower.", "The remaining notes are on the crystal's structure and ground state.", "The magnetic order is undecided, since the lowest states are too close to rank with confidence.", "The gap depends on the order: in r²SCAN+U and on the same k-points, another state, with opposed spins and no net moment, has a gap that is 0.09 eV wider."], "on_the_method": {"known_error": "We have no test on magnets or on bands as narrow as its electrons' and holes', whose masses depend strongly on the functional and the U, and whose real carriers often hop as small polarons."}}, "run_times": {"this_property": ["r²SCAN+U single point with band energies, 6 runs (12 atoms, 192 k-points, spin-polarised): from 23 s (bands at 1 k-point) to 57 s (bands at 320 k-points) on 16 vCPUs (Intel Xeon), summing to 4.1 min.", "BoltzTraP2, band interpolation and Boltzmann transport (12 atoms, 12 bands, 483 irreducible k-points): 14 s on 4 vCPUs (AMD EPYC).", "Together these used 66 vCPU-minutes."]}}